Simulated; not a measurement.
{"formula": "Hf2MnAl", "space_group": "P4/mmm", "property": "plasma frequency and Fermi velocity", "method": {"name": "r²SCAN", "program": "The DFT code and BoltzTraP2 26.3.1", "known_error": "In our tests on 28 metals, its plasma frequencies missed the measured ones by 13% in the median and were mostly too high, most of all in the magnets Fe and FeSn, at 1.7 and 2.6 times the measured."}, "notes": ["BoltzTraP2 interpolated the bands from 664 irreducible k-points. The sums over the Fermi surface are at 300 K, without spin–orbit coupling. The plasma frequency is Drude's, unscreened. All electrons are taken to have one mean free path λ, which isn't calculated. Correlations that make electrons heavier are left out."], "values": {"plasma_frequency_eV": 2.62, "rms_fermi_velocity_1e5_m_per_s": 4.54, "resistivity_times_mean_free_path_1e-16_ohm_m2": 34.2, "lowest_plasma_frequency_eV": 2.59, "highest_plasma_frequency_eV": 2.68, "resistivity_times_mean_free_path_along_best_axis_1e-16_ohm_m2": 30.3, "resistivity_times_mean_free_path_along_worst_axis_1e-16_ohm_m2": 36.5}, "structure": {"cell": {"a": 3.234, "c": 6.517}, "sites": [["Hf", "2g", 0, 0, 0.2298], ["Mn", "1c", 0.5, 0.5, 0], ["Al", "1d", 0.5, 0.5, 0.5]], "relaxed_in": "r²SCAN", "starting_structure": "a calculated one from the Alexandria database"}, "ground_state": {"method": "r²SCAN", "program": "dft", "energy_above_hull_meV_per_atom": 90, "magnetic_order": "none"}, "notes_on_the_results": {"notes": ["The plasma frequency is 2.59 eV in the ab plane and 2.68 along c, with a root mean square of 2.62. On their own k-mesh, these sums have 0.22 states per eV and atom at the Fermi level.", "The resistivity times λ is 36.5 × 10⁻¹⁶ Ω m² in the ab plane and 30.3 along c, with a harmonic mean of 34.2."]}, "run_times": {"this_property": ["r²SCAN single point with band energies, 5 runs (4 atoms, 648 k-points): from 9 s (bands at 256 k-points) to 22 s (bands at 664 k-points) on 4 vCPUs, summing to 76 s.", "BoltzTraP2, band interpolation and Boltzmann transport, 3 runs (4 atoms, 3 bands): from 4 s (108 irreducible k-points) to 6 s (664 irreducible k-points) on 4 vCPUs (AMD EPYC), summing to 14 s.", "Together these used 6.0 vCPU-minutes."]}}